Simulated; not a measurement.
{"formula": "AgInO(SeO4)", "space_group": "C2/c", "property": "band gap under pressure", "method": {"name": "r²SCAN, from cells of slightly less and more volume with the shape and atoms relaxed, at 0 K", "program": "dft", "known_error": "In our tests of r²SCAN on nine mostly stiff crystals without moments, the gap's dE/d ln V was on average 1.0 eV from the measured one and its dE/dP 7 meV per GPa, though a soft crystal's error per GPa can be many times that."}, "notes": ["The remaining notes are on the crystal's structure and ground state.", "r²SCAN puts Cu's and Ag's filled d levels too high, so such a compound's gap is typically 0.8 to 1.5 eV too narrow, and can close."], "caution": "Some of these results are doubtful; see the notes after them.", "values": {"gap_slope_with_pressure_meV_per_GPa": 10.4, "gap_slope_with_log_volume_eV": -0.65, "least_direct_gap_slope_with_log_volume_eV": -0.1, "hydrostatic_bulk_modulus_GPa": 62.8}, "structure": {"cell": {"a": 7.292, "b": 9.23, "c": 7.339, "beta": 114.29}, "sites": [["Ag", "4e", 0, 0.3261, 0.25], ["In", "4a", 0, 0, 0], ["Se", "4e", 0, 0.6719, 0.25], ["O", "4e", 0, 0.0844, 0.25], ["O", "8f", 0.1031, 0.2256, 0.6331], ["O", "8f", 0.1683, 0.436, 0.9147]], "relaxed_in": "r²SCAN", "starting_structure": "a calculated one from the Alexandria database"}, "ground_state": {"method": "r²SCAN", "program": "dft", "energy_above_hull_meV_per_atom": 47, "band_gap_eV": 1.09, "magnetic_order": "none"}, "notes_on_the_results": {"notes": ["With 2% less and more volume (steps of 0.02 in ln V), and the shape and atoms relaxed, the pressure changes by +1.34 and −1.17 GPa, which is a bulk modulus of 62.8 GPa. Each 1% of volume changes a by 0.65%, b by 0.09% and c by 0.33%, and the angles too.", "The r²SCAN gap changes by +11 meV when squeezed and by −15 meV when stretched, so dE/d ln V is −0.65 eV and dE/dP is 10.4 meV per GPa.", "The least direct gap changes by −2 meV when squeezed and by −6 meV when stretched, so its dE/d ln V is −0.10 eV and its dE/dP is 1.6 meV per GPa. The two sides differ, so that slope is rough.", "Its elastic constants didn't settle whether the structure is mechanically stable, and these results are for it with its symmetry kept.", "A slope of under 1 eV in the volume is within the method's error, so even its sign is unsure."]}, "run_times": {"this_property": ["r²SCAN relaxation in a fixed cell, 9 runs (16 atoms, 175 k-points): from 11 s (2 steps) to 23 s (5 steps) on 16 vCPUs (AMD EPYC), summing to 2.6 min.", "r²SCAN single point with band energies, 3 runs (16 atoms, 45 k-points, bands at 60 k-points): 7 to 8 s each on 16 vCPUs (AMD EPYC), summing to 22 s.", "Together these used 47 vCPU-minutes."]}}